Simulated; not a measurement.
{"formula": "Sc2Co2Si", "space_group": "Immm", "property": "magnetic ordering temperature, exchange couplings and magnons", "method": {"name": "r²SCAN linear response, with a classical Monte Carlo", "program": "The DFT code and UppASD 6.0.2"}, "notes": ["The spins are turned slightly, with all the electrons free to relax, and the energy is mapped on E = −Σ J e·e over pairs of unit vectors, so a positive J favours parallel spins.", "The Curie–Weiss temperature is much rougher than an ordering temperature, and can have the wrong sign where couplings compete.", "A coupling's neighbours are the number of such pairs that an atom of its first site has, on average.", "The remaining notes are on the crystal's structure and ground state.", "r²SCAN puts the magnetic metals Cr, Fe and Co too low in energy beside many of their compounds, so one that has been made can seem unstable, most of all where that element is among its competing phases.", "r²SCAN can give a metal moments that are too large, or that the real one lacks, and can choose the wrong order."], "caution": "Some of these results are doubtful; see the notes after them.", "structure": {"cell": {"a": 3.874, "b": 4.984, "c": 7.913}, "sites": [["Sc", "4i", 0, 0, 0.2967], ["Co", "4g", 0, 0.2741, 0], ["Si", "2b", 0, 0.5, 0.5]], "relaxed_in": "r²SCAN", "starting_structure": "a calculated one from the Alexandria database"}, "values": {"curie_temperature_K": 317, "mean_field_temperature_K": 635, "curie_weiss_temperature_K": 635, "model_keeps_the_order": true, "magnon_bandwidth_meV": 750, "spin_wave_stiffness_meV_Å2": 1410, "exchange_stiffness_pJ_per_m": 7.1, "mean_spins_by_hirshfeld_partitioning_μB": {"Co": 0.9}, "chief_couplings": [{"pair": "Co–Co", "distance_Å": 2.25, "neighbours": 1, "J_meV": 109.8}, {"pair": "Co–Co", "distance_Å": 2.73, "neighbours": 1, "J_meV": 4.3}, {"pair": "Co–Co", "distance_Å": 3.87, "neighbours": 2, "J_meV": -4.1}, {"pair": "Co–Co", "distance_Å": 4.74, "neighbours": 2, "J_meV": 6.3}, {"pair": "Co–Co", "distance_Å": 4.98, "neighbours": 2, "J_meV": -4.5}, {"pair": "Co–Co", "distance_Å": 5.06, "neighbours": 8, "J_meV": 4.0}]}, "ground_state": {"method": "r²SCAN", "program": "dft", "energy_above_hull_meV_per_atom": 84, "magnetic_order": "ferromagnetic"}, "notes_on_the_results": {"notes": ["In this calculation it is a metal. The moment on Sc (0.40 μB) counts as induced, and not as a spin. Induced moments are by Hirshfeld's partitioning. The spins of Co are given the atoms' own moments, by Hirshfeld's partitioning, since the DFT code's figure for the moment that turns with each is much smaller, or of the other sign. The magnons depend on that choice, and are rough.", "All of one atom's couplings add up to: Co +164 meV. The model fades them out between 12 and 24 Å, and each sum is of the faded ones, though the chief couplings are given whole.", "In the model this order is stable against every small turn, so no spiral, canting or other order lies lower.", "Moments this small change their size as they turn, which the model leaves out, so the temperatures may be wrong by a factor of two or more.", "The magnons are from linear spin-wave theory without anisotropy. Their stiffness is the geometric mean of three principal values that run from 960 to 2300 meV Å². The stiffness is for the crystal's own net moment, which is 0.54 times the sum of the model's spins. The higher magnons would be broadened by the electrons' spin flips. The model holds these small moments at a fixed size, so its magnons may be far off.", "The response is on a k-mesh of 2,025 points, with a smearing of 0.1 eV.", "A metal's distant couplings converge slowly. In our test on 142 metals of up to 16 atoms, by the force theorem, a k-mesh 1.5 times as fine, with the couplings faded out by 36 Å, changed the mean-field temperature by a median 1%. It changed those stiffnesses and magnon speeds that we would give as values by a median 3%, and one in ten by over 14%, and it reversed the order's stability against small turns in 9 of the metals."]}, "run_times": {"this_property": ["r²SCAN single point (5 atoms, 240 k-points, spin-polarised, light settings): 12 s on 4 vCPUs (Intel Xeon).", "r²SCAN single point with exchange couplings (5 atoms, 2,025 k-points, spin-polarised): 12 min on 4 vCPUs (Intel Xeon).", "UppASD, classical Heisenberg Monte Carlo temperature scan with the model's ground state and spin waves (2 spins and 1,490 couplings per cell, supercells of some thousands of spins): 7.0 min on 4 vCPUs (AMD EPYC).", "Together these used 77 vCPU-minutes."]}}